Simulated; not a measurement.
{"title": "Selective deposition: Zr(NMe₂)₄ [tetrakis(dimethylamido)zirconium] on a layer of the inhibitor BuSH [butanethiol] on hydroxylated monoclinic ZrO₂(-111), with 4.5 bridging OH per nm²", "layer": {"each_molecule_binds_by": "BuSH + OH* → C₄H₉S* + H₂O", "molecules_in_the_full_cell": 4, "molecules_per_nm2": 3.0, "note": "The layer is taken as given here, whether or not it would form and last at a process's temperature."}, "notation": "A star marks what is bound to the surface, and an inhibitor's group is written as its formula in square brackets.", "series": [{"series": "Selective deposition: Zr(NMe₂)₄ [tetrakis(dimethylamido)zirconium] on a layer of BuSH [butanethiol] on each surface", "what_changes": "the surface"}, {"series": "Selective deposition: each precursor on a layer of BuSH [butanethiol] on hydroxylated monoclinic ZrO₂(-111), with 4.5 bridging OH per nm²", "what_changes": "the precursor"}, {"series": "Selective deposition: Zr(NMe₂)₄ [tetrakis(dimethylamido)zirconium] on a layer of each inhibitor on hydroxylated monoclinic ZrO₂(-111), with 4.5 bridging OH per nm²", "what_changes": "the inhibitor"}], "method": {"slab": "The slab was cut from the bulk crystal, with 3 trilayers, of which the lowest is held. Water was split on it, at places that were sought with the learned potential PET-MAD and ranked in r²SCAN+rVV10. Its back has the same ending, which is held too. Learned potentials proposed the layer's packing. For this record DFT relaxed all but the 45 held atoms of the slab's 174 (Zr₃₆C₁₆H₄₄S₄O₇₄), in a periodic cell of 11.97 by 12.18 Å at 114° (1.33 nm²) that is 32.5 Å high. Those atoms and that height are the full layer's.", "dft": "Plane-wave PAW DFT, with a cutoff of 540 eV (around which the plane waves fade out), the Γ point alone, Gaussian smearing of 0.01 eV and a dipole correction. Each gas is one molecule in a box, at the same cutoff. Structures were converged on r²SCAN+rVV10's own forces, to 0.05 eV/Å, or at worst 0.1, unless a doubt says otherwise, by our optimiser, in which a learned potential only chooses the next point. Each energy is then a single point with a search for lower electronic states, magnetic ones included. The values in HSE06-D3(BJ), optB88-vdW, rev-vdW-DF2 and ωB97M-V are such single points on r²SCAN+rVV10's structures, and not those methods' own minima or saddles.", "search": "The structures were proposed by the potential PET-MAD (PET-MAD-S 1.6, learned from r²SCAN without spin), with D3(BJ) added. For binding, the whole precursor was dropped on the layer from up to 26 starts, and the lowest were briefly annealed with the layer. A reaction's own start counts as bound too, unless the potential's way in to it has a hump that would hinder it. A lower start behind such a hump is noted, or listed as a reaction if it binds by over 1.8 eV. Each search's energies count from the lowest, in DFT, of a few forms of the layer alone, among them any lower one that it had itself made. These reactions were searched, unless a note says otherwise: the sort that is fastest on the clean face and up to two others, at the roomiest places that the layer leaves, and the likeliest of a few sorts of attack on the inhibitor. For each, the precursor was lowered into the layer from up to 26 starts, held with its bonds half made, and annealed. The lowest structures were climbed to saddles, or scanned along those bonds. Where the top was low, the precursor was also drawn back out by stages, to look for a higher point on its way in. DFT then converged the best path's top and its products, but didn't follow the path between them. A saddle has a negative curvature in DFT along the reacting bonds, and may have soft unstable motions besides. Where none was reached, the top is a structure that springs held, without the springs' energy, which can lie above or below the true saddle. Where the way in has a top too, the values are for the one whose free energy at 500 K is estimated to be higher, and each rate takes whichever is higher by its own method and temperature. A second learned potential also annealed some of the best structures, and its structure is used where DFT found that clearly lower. A lower pose or path, or another reaction altogether, may exist.", "states": "All of these are r²SCAN+rVV10's, unless a key names another method. An atom's number is its place in the cell, and a bonded neighbour is any atom within about 1.3 times the sum of the covalent radii, which at a saddle can be a mere contact. Energies count from the surface before the step, with any arriving gas far away. A slab's gap and edges are those of the whole thin slab at its k-points, surface states and underside included, so they aren't the material's own. The dipole is the whole cell's, and is positive where its positive end is on top. The room above a site is the mean distance to the inhibitors' nearest heavy atom from points 1.5, 3 and 4.5 Å above it, each counted up to 6 Å. Positions are those of the precursor and the atoms that hold it, with the vacuum along +z.", "rates": "Rates are by transition-state theory, from each named method's energies on r²SCAN+rVV10's structures, with a value for each temperature. The spread is the range of the methods' logarithms. rev-vdW-DF2 and optB88-vdW are close kin, so their agreement shows little. Gases are ideal, with their translation, rigid rotation, symmetry number and spin. Calculated vibrations are r²SCAN+rVV10's harmonic ones, of the whole molecule and of the surface's light atoms that it engages. A small imaginary one counts as real, and any under 50 cm⁻¹ is raised to that. Estimated vibrations come from a rule of ours, which turns a gas's rigid motions into soft vibrations and is fitted to calculated ones, so their prefactors are only typical ones. On 919 calculated states, most of them outside that fit, it misses the free energy's thermal part by 12% on average (about 13-fold in a rate at 280 °C), and by far more with bulky ligands, so it's shifted to match a like calculated state where there is one. For a bulky precursor that is bonded or reacting on an insulator's layer, that shift instead comes from fits of ours to how tightly its structure is held, made on about 4,000 calculated states. With each face left out in turn, they miss those states' thermal part by 5% on average (about threefold in a rate at 250 °C). They're less sure in the most crowded states, and at a top that is no saddle. Every site is taken to cover 0.2 nm², to match the calculated one, to ignore its neighbours and to trap each molecule that strikes it while it's empty. Desorption follows from that by detailed balance. “At once” marks a constant over kT/h, about 10¹³ s⁻¹, where this theory fails and no spread is given. A reaction's rate is how fast an unreacted site is converted for good, if that were its only reaction. A product can fall back until its by-product leaves, or until a further step uses it up, which is assumed to take a second. Only the time that a site spends unreacted is counted, so a rate can exceed that step's. The rate includes the wait for a molecule, so it can't exceed the collisions, and methods that all reach that limit may still differ on the barrier. Tunnelling, other conformers and a weakly bound molecule's free gliding are left out, so the spread isn't the whole error. These are single steps on an ideal face, and not rates of growth."}, "known_errors": ["This method's transition states missed our check against measurements: r²SCAN+rVV10 put 18 of 19, mostly of small molecules on silicon and metals, lower against the gas than experiments do, and was off by 0.38 eV on average (76% of their mean size, or 3.7 decades in a rate at 250 °C), and rev-vdW-DF2 by 0.30 eV (59%). A second check judged r²SCAN+rVV10's mean errors by pass marks that we fixed beforehand. Its measurements are mostly of small molecules, and its desorptions mostly of weakly bound ones, near 200 K. The 55 free-energy barriers to desorption from metals were 22% off, mostly too high, which passes, but is no better than guessing one value for all (rev-vdW-DF2 was 30% off, mostly too low, and misses). Without Au and Ag r²SCAN+rVV10's error is 32%, which would miss. The 31 on bare oxides and graphite were 18% off, which passes (rev-vdW-DF2 was 29% off, and misses). The 20 prefactors of desorption were 1.5 decades off, mostly too high, which only just passes, but is no better than guessing one value for all. The 16 free-energy barriers to a first reaction on metals were 26% off, mostly too low, which misses (rev-vdW-DF2 was 26% off, mostly too low, and misses). The 14 free-energy barriers to a layer's decomposition on metals were 51% off, mostly too high, which misses, and is no better than guessing one value for all (rev-vdW-DF2 was 50% off, and misses). The worst was four times too high, in a perfect layer that left its fragments no free site, and 3 more layers gave no value. The 10 chances that a precursor reacts at a collision were 4.2 decades off, too high in 8, which misses, and is no better than guessing one value for all (rev-vdW-DF2 was 4.0 decades off, too high in 8, and misses). About half of those references are our estimates from the dose that saturates a face, whereas the calculation is for its best site. The 12 chances that H₂ or CH₄ reacts at a collision with a metal were 1.6 decades off, too high in 12, which passes (rev-vdW-DF2 was 1.0 decades off, too high in 10, and passes). The 43 full layers' densities were 27% off, which misses. On metals the outcome was right for 42 of 43 molecules that react on heating, and 18 of 27 that leave whole, which misses. Another 5 of its slowest cases hadn't ended. No rate was checked for a precursor of Mo, Ru or Hf, on a native oxide, or for any precursor on a layer.", "The layer is one packing in a small periodic cell, on an ideal slab, and a missing molecule repeats in every cell. A real layer has a range of gaps, and boundaries and dirt, and can spread aside to make room. A co-reactant can also change it, as by hydrolysing a silane's remaining ligands. So these numbers don't say whether a real film grows. No barrier in a layer has been checked against a measurement.", "Forty cases on layers were searched again, from another seed and with twice the effort. In r²SCAN+rVV10, 76 bound states moved by 0.06 eV on average (5% of the binding), and three were lower by 0.2 to 0.9 eV. 126 reactions' tops moved by 0.15 eV (13% of their mean distance from the gas's level): 12 were lower by 0.2 to 1.3 eV, and 14 higher by 0.2 to 1.0. So the fastest rate at 250 °C moved over a hundredfold on 17 of 75 faces. Both searches share their potentials and their rules for sites, and can miss the same path.", "Outside the rates, energies are electronic ones, extrapolated to no smearing, with no zero-point, thermal or entropy terms and no spin–orbit coupling. They hold for this slab and coverage, and the slab's size wasn't varied for this case.", "These are calculated steps on ideal slabs, and no forecast of whether or where a film grows, even where the methods agree. A rule that we built on such steps called 22 of 50 published cases of selective deposition rightly (44%), where always saying “no selectivity” gets 25."], "on_the_full_layer": {"the_layer_alone": {"room_above_the_roomiest_site_Å": 3.0, "gap_eV": {"r²SCAN+rVV10": 3.17, "HSE06-D3(BJ)": 3.98}, "band_edges_from_the_vacuum_eV": {"r²SCAN+rVV10": {"highest_filled": -5.61, "lowest_empty": -2.44}, "HSE06-D3(BJ)": {"highest_filled": -6.06, "lowest_empty": -2.08}}, "dipole_e_Å": -0.24}, "binding": {"value": {"quantity": "adsorption energy of the whole precursor, which is negative where it binds", "eV": {"r²SCAN+rVV10": -1.08, "HSE06-D3(BJ)": -1.08, "optB88-vdW": -1.16, "rev-vdW-DF2": -0.71, "ωB97M-V": -1.31}, "agreement": "The slab's 5 methods with dispersion agree on the sign, and span 0.60 eV, or 56% of r²SCAN+rVV10's value."}, "held_by": "bonding of its N to the face's Zr and bonding of its Zr to an inhibitor's S", "shortest_distances_Å": {"its Zr to an inhibitor's S": 2.84, "its N to the face's Zr": 2.45}, "height_of_its_Zr_above_the_undisturbed_layer's_highest_heavy_atom_Å": -1.8, "bader_charge_of_the_bound_molecule_e": 0.03}, "reactions": [{"sort": "exchange of its NMe₂ with the face's O–H", "equation": "O–H* + Zr(NMe₂)₄ → O–Zr(NMe₂)₃* + HNMe₂"}, {"sort": "scission of its Zr–NMe₂ bond", "equation": "Zr(NMe₂)₄ → Zr(NMe₂)₃* + NMe₂*", "outcome": "Its products didn't keep their bonds as DFT relaxed them."}, {"sort": "an attack at the S that anchors the inhibitor, with a ligand going to the face's Zr", "equation": "[C₄H₉S]* + Zr(NMe₂)₄ → NMe₂* + [C₄H₉S]Zr(NMe₂)₃"}], "rates": {"celsius": [150, 250, 350], "gas_pressure_Pa": 10, "log10_collisions_with_a_site_per_second": [4.2, 4.1, 4.1], "the_whole_molecule": {"vibrations": "estimated", "entropy_of_adsorption_J_per_mol_K_at_250_C_and_1_bar": -318, "desorption": {"log10_rate_constant_per_second": {"r²SCAN+rVV10": ["at once", "at once", "at once"], "rev-vdW-DF2": ["at once", "at once", "at once"], "optB88-vdW": [12.0, "at once", "at once"], "HSE06-D3(BJ)": ["at once", "at once", "at once"], "ωB97M-V": [10.2, 13.0, "at once"]}}, "log10_share_of_sites_taken_if_it_did_not_react": {"r²SCAN+rVV10": [-8.8, -11.1, -12.6], "rev-vdW-DF2": [-13.2, -14.6, -15.6], "optB88-vdW": [-7.8, -10.3, -11.9], "HSE06-D3(BJ)": [-8.8, -11.1, -12.6], "ωB97M-V": [-6.0, -8.8, -10.7], "spread": [7.2, 5.8, 4.9]}}, "reactions": [{"equation": "O–H* + Zr(NMe₂)₄ → O–Zr(NMe₂)₃* + HNMe₂"}, {"equation": "[C₄H₉S]* + Zr(NMe₂)₄ → NMe₂* + [C₄H₉S]Zr(NMe₂)₃, where the inhibitor's group is in square brackets", "note": "Its energy rises all the way to its products, with no transition state.", "vibrations": "estimated", "log10_chance_that_a_colliding_molecule_reacts_before_it_leaves": {"r²SCAN+rVV10": [-4.2, -3.4, -2.9], "rev-vdW-DF2": [-4.4, -3.6, -3.0], "optB88-vdW": [-4.8, -3.9, -3.3], "HSE06-D3(BJ)": [-5.8, -4.7, -4.0], "ωB97M-V": [-4.9, -4.0, -3.4], "spread": [1.6, 1.3, 1.1]}, "log10_rate_per_site_per_second_if_it_were_the_only_reaction": {"r²SCAN+rVV10": [0.0, 0.7, 1.2], "rev-vdW-DF2": [-0.2, 0.6, 1.1], "optB88-vdW": [-0.6, 0.2, 0.8], "HSE06-D3(BJ)": [-1.6, -0.6, 0.1], "ωB97M-V": [-0.7, 0.1, 0.7], "spread": [1.6, 1.3, 1.1]}}]}}, "on_the_layer_with_one_molecule_missing": {"the_layer_alone": {"room_above_the_roomiest_site_Å": 3.4, "gap_eV": {"r²SCAN+rVV10": 3.26, "HSE06-D3(BJ)": 4.08}, "band_edges_from_the_vacuum_eV": {"r²SCAN+rVV10": {"highest_filled": -5.57, "lowest_empty": -2.31}, "HSE06-D3(BJ)": {"highest_filled": -6.02, "lowest_empty": -1.94}}, "dipole_e_Å": -0.15}, "binding": {"value": {"quantity": "adsorption energy of the whole precursor, which is negative where it binds", "eV": {"r²SCAN+rVV10": -1.59, "HSE06-D3(BJ)": -1.69, "optB88-vdW": -1.62, "rev-vdW-DF2": -1.17, "ωB97M-V": -1.85}, "agreement": "The slab's 5 methods with dispersion agree on the sign, and span 0.68 eV, or 43% of r²SCAN+rVV10's value."}, "held_by": "bonding of its Zr to an inhibitor's S and bonding of its N to the face's Zr", "shortest_distances_Å": {"its N to the face's Zr": 2.45, "its Zr to an inhibitor's S": 2.64}, "height_of_its_Zr_above_the_undisturbed_layer's_highest_heavy_atom_Å": -1.7, "bader_charge_of_the_bound_molecule_e": 0.02, "notes_on_the_results": {"doubts": ["The whole precursor binds more strongly once it has entered between the inhibitors, which is listed as a reaction."]}}, "reactions": [{"sort": "exchange of its NMe₂ with the face's O–H", "equation": "O–H* + Zr(NMe₂)₄ → O–Zr(NMe₂)₃* + HNMe₂", "outcome": "DFT converged a saddle. On the way in between the inhibitors, the potential found no hump that lay above both its own top of the reaction and a level 1.1 eV under the gas.", "doubts": ["Some of these results are doubtful; see the notes after them."], "values": [{"quantity": "energy of the saddle, from the layer and the gas apart", "eV": {"r²SCAN+rVV10": -1.2, "HSE06-D3(BJ)": -1.29, "optB88-vdW": -1.27, "rev-vdW-DF2": -0.78, "ωB97M-V": -1.39}, "agreement": "The slab's 5 methods with dispersion agree on the sign, and span 0.61 eV, or 51% of r²SCAN+rVV10's value."}, {"quantity": "barrier, from the bound precursor to the saddle", "eV": {"r²SCAN+rVV10": 0.39, "HSE06-D3(BJ)": 0.41, "optB88-vdW": 0.35, "rev-vdW-DF2": 0.38, "ωB97M-V": 0.46}, "agreement": "The slab's 5 methods with dispersion span 0.11 eV, or 28% of r²SCAN+rVV10's value."}, {"quantity": "that top less the same reaction's on the clean face, each from its own reactants apart, in its own cell and at its own best site, which needn't be the same one", "eV": {"r²SCAN+rVV10": 1.73, "HSE06-D3(BJ)": 1.8, "optB88-vdW": 1.42, "rev-vdW-DF2": 1.54, "ωB97M-V": 1.67}, "agreement": "The slab's 5 methods with dispersion agree on the sign, and span 0.38 eV, or 22% of r²SCAN+rVV10's value."}, {"quantity": "reaction energy with all the products on the surface, from the layer and the gas apart", "eV": {"r²SCAN+rVV10": -1.49, "HSE06-D3(BJ)": -1.56, "optB88-vdW": -1.54, "rev-vdW-DF2": -1.03, "ωB97M-V": -1.79}, "agreement": "The slab's 5 methods with dispersion agree on the sign, and span 0.76 eV, or 51% of r²SCAN+rVV10's value."}, {"quantity": "reaction energy with its last product in the gas, from the layer and the gas apart", "eV": {"r²SCAN+rVV10": -0.77, "HSE06-D3(BJ)": -1.02, "optB88-vdW": -0.9, "rev-vdW-DF2": -0.53, "ωB97M-V": -0.9}, "agreement": "The slab's 5 methods with dispersion agree on the sign, and span 0.49 eV, or 64% of r²SCAN+rVV10's value."}], "states": [{"state": "the reaction's top", "energy_eV": -1.2, "lengths_Å": {"H119–N165": 1.41, "Zr163–O106": 2.27, "O116–H119": 1.15, "Zr163–N165": 2.24}, "height_of_its_Zr_above_the_undisturbed_layer's_highest_heavy_atom_Å": -2.5, "other_changes_among_the_surface's_own_bonds": "O117–H120 parted", "bonded_neighbours_Å": {"O106": "Zr101 2.23, Zr163 2.27, Zr99 2.35", "O116": "H119 1.15, Zr104 2.08, Zr93 2.13", "H119": "O116 1.15", "Zr163": "N183 2.07, N192 2.08, N165 2.24, N174 2.40, O106 2.27, S153 2.79", "N165": "C164 1.45, C166 1.46, Zr163 2.24"}, "bader_charges_e": {"O106": -1.4, "O116": -1.29, "H119": 0.57, "Zr163": 2.47, "N165": -1.22}, "gap_eV": {"r²SCAN+rVV10": 2.91, "HSE06-D3(BJ)": 3.82}, "dipole_e_Å": 0.21}, {"state": "the products on the surface", "energy_eV": -1.49, "lengths_Å": {"H119–N165": 1.03, "Zr163–O106": 2.37, "O116–H119": 2.0, "Zr163–N165": 2.45}, "height_of_its_Zr_above_the_undisturbed_layer's_highest_heavy_atom_Å": -2.5, "bonded_neighbours_Å": {"O106": "Zr101 2.23, Zr99 2.28, Zr163 2.37", "O116": "Zr104 1.99, Zr93 2.01", "H119": "N165 1.03", "Zr163": "N183 2.09, N192 2.09, N174 2.13, N165 2.45, O106 2.37, S153 2.72", "N165": "H119 1.03, C164 1.47, C166 1.47, Zr163 2.45"}, "bader_charges_e": {"O106": -1.4, "O116": -1.25, "H119": 0.42, "Zr163": 2.44, "N165": -1.13}, "gap_eV": {"r²SCAN+rVV10": 2.66, "HSE06-D3(BJ)": 3.54}, "dipole_e_Å": 0.12}, {"state": "the surface without what leaves", "energy_eV": -0.77, "lengths_Å": {"Zr163–O106": 2.12}, "height_of_its_Zr_above_the_undisturbed_layer's_highest_heavy_atom_Å": -2.7, "bonded_neighbours_Å": {"O106": "Zr163 2.12, Zr101 2.18, Zr99 2.37", "O116": "Zr104 1.96, Zr93 2.03", "Zr163": "N192 2.03, N183 2.10, N174 2.12, O106 2.12, S153 2.84"}, "bader_charges_e": {"O106": -1.4, "O116": -1.24, "Zr163": 2.39}, "gap_eV": {"r²SCAN+rVV10": 2.88, "HSE06-D3(BJ)": 3.78}, "dipole_e_Å": 0.05}], "positions_Å": {"the reaction's top": "Zr93 7.84 5.49 14.11; Zr99 2.03 5.77 14.39; Zr101 4.57 3.26 14.44; Zr104 5.21 7.39 14.70; O106 3.91 5.05 15.60; O116 6.66 6.28 15.69; H119 6.23 6.11 16.74; H120 1.54 3.41 16.80; S153 1.97 6.83 16.81; Zr163 3.75 4.95 17.86; C164 5.19 7.76 17.50; N165 5.46 6.39 17.89; C166 6.32 6.43 19.07; H167 6.06 8.21 16.99; H168 4.28 7.85 16.89; H169 4.98 8.41 18.35; H170 7.29 6.89 18.84; H171 6.50 5.43 19.45; H172 5.86 7.02 19.88; C173 2.09 2.09 18.17; N174 1.84 3.50 17.79; C175 0.61 3.95 18.46; H176 1.15 1.54 18.11; H177 2.79 1.63 17.49; H178 2.47 2.04 19.19; H179 -0.25 3.46 18.00; H180 0.52 5.03 18.40; H181 0.64 3.67 19.51; C182 5.42 2.35 17.77; N183 4.90 3.40 18.61; C184 5.20 3.10 20.00; H185 5.40 2.62 16.71; H186 4.87 1.40 17.87; H187 6.48 2.14 17.98; H188 6.26 2.87 20.12; H189 4.96 3.94 20.64; H190 4.64 2.21 20.35; C191 2.63 4.84 20.78; N192 3.16 5.68 19.73; C193 3.11 7.06 20.16; H194 2.64 3.78 20.51; H195 3.21 4.95 21.71; H196 1.59 5.12 21.03; H197 3.37 7.74 19.35; H198 2.11 7.33 20.50; H199 3.80 7.24 21.00"}, "notes_on_the_results": {"doubts": ["Its saddle wasn't followed down to the reactants and the products.", "Bonds that the equation doesn't show have changed in the reaction's top (H120–N174 formed, and Zr105–S125 parted), and its energy includes that.", "Bonds that the equation doesn't show have changed in the products on the surface (Zr105–S125 parted), and its energy includes that.", "Bonds that the equation doesn't show have changed in the surface without what leaves (Zr105–S125 parted), and its energy includes that."]}}, {"sort": "scission of its Zr–NMe₂ bond", "equation": "Zr(NMe₂)₄ → Zr(NMe₂)₃* + NMe₂*"}, {"sort": "an attack at the S that anchors the inhibitor, with a ligand going to the face's Zr", "equation": "[C₄H₉S]* + Zr(NMe₂)₄ → NMe₂* + [C₄H₉S]Zr(NMe₂)₃", "outcome": "Its products lie above any top that was found, so it rises to them.", "doubts": ["Some of these results are doubtful; see the notes after them."], "values": [{"quantity": "reaction energy with its last product in the gas, from the layer and the gas apart", "eV": {"r²SCAN+rVV10": 0.39, "HSE06-D3(BJ)": 0.52, "optB88-vdW": 0.41, "rev-vdW-DF2": 0.37, "ωB97M-V": 0.47}, "agreement": "The slab's 5 methods with dispersion agree on the sign, and span 0.15 eV, or 38% of r²SCAN+rVV10's value."}], "states": [{"state": "the surface without what leaves", "energy_eV": 0.39, "lengths_Å": {"N165–Zr99": 2.12}, "bonded_neighbours_Å": {"Zr104": "O83 1.98, O87 2.14, O109 2.16, O106 2.16, O116 2.18, O113 2.19", "N165": "C164 1.45, C166 1.46, Zr99 2.12"}, "bader_charges_e": {"Zr104": 2.67, "N165": -1.22}, "gap_eV": {"r²SCAN+rVV10": 2.78, "HSE06-D3(BJ)": 3.7}, "dipole_e_Å": -0.06}], "notes_on_the_results": {"doubts": ["The surface without what leaves was built afresh from the undisturbed layer, which gave a lower form than the search's own. No path to that form was searched.", "In that form its ligand is on a like atom near the one that its path reached."]}}, {"sort": "the whole precursor's entry between the inhibitors, to bind there", "equation": "Zr(NMe₂)₄ → Zr(NMe₂)₄*, between the inhibitors"}], "rates": {"celsius": [150, 250, 350], "gas_pressure_Pa": 10, "log10_collisions_with_a_site_per_second": [4.2, 4.1, 4.1], "the_whole_molecule": {"vibrations": "estimated", "entropy_of_adsorption_J_per_mol_K_at_250_C_and_1_bar": -311, "desorption": {"log10_prefactor_per_second_at_250_C": 24.2, "arrhenius_activation_energy_eV_at_250_C": {"r²SCAN+rVV10": 1.48, "optB88-vdW": 1.52, "HSE06-D3(BJ)": 1.59, "ωB97M-V": 1.75}, "log10_rate_constant_per_second": {"r²SCAN+rVV10": [6.5, 9.9, 12.2], "rev-vdW-DF2": [11.5, "at once", "at once"], "optB88-vdW": [6.1, 9.6, 11.9], "HSE06-D3(BJ)": [5.3, 8.9, 11.3], "ωB97M-V": [3.3, 7.3, 10.0], "spread": [8.2, null, null]}}, "log10_share_of_sites_taken_if_it_did_not_react": {"r²SCAN+rVV10": [-2.3, -5.8, -8.1], "rev-vdW-DF2": [-7.3, -9.8, -11.5], "optB88-vdW": [-1.9, -5.4, -7.8], "HSE06-D3(BJ)": [-1.1, -4.8, -7.2], "ωB97M-V": [-0.1, -3.2, -5.9], "spread": [7.2, 6.6, 5.6]}}, "reactions": [{"equation": "O–H* + Zr(NMe₂)₄ → O–Zr(NMe₂)₃* + HNMe₂", "vibrations": "calculated and estimated", "over_its_transition_state_from_the_bound_molecule": {"log10_prefactor_per_second_at_250_C": 12.1, "arrhenius_activation_energy_eV_at_250_C": {"r²SCAN+rVV10": 0.41, "rev-vdW-DF2": 0.4, "optB88-vdW": 0.37, "HSE06-D3(BJ)": 0.43, "ωB97M-V": 0.48}, "log10_rate_constant_per_second": {"r²SCAN+rVV10": [7.2, 8.1, 8.8], "rev-vdW-DF2": [7.3, 8.2, 8.8], "optB88-vdW": [7.7, 8.6, 9.1], "HSE06-D3(BJ)": [7.0, 8.0, 8.6], "ωB97M-V": [6.4, 7.5, 8.2], "spread": [1.3, 1.1, 0.9]}}, "log10_reverse_rate_constant_per_second": {"r²SCAN+rVV10": [10.5, 11.1, 11.5], "rev-vdW-DF2": [11.0, 11.5, 11.9], "optB88-vdW": [10.8, 11.3, 11.7], "HSE06-D3(BJ)": [10.6, 11.2, 11.6], "ωB97M-V": [9.2, 10.1, 10.6], "spread": [1.8, 1.4, 1.3]}, "desorption_of_its_by_product": {"log10_rate_constant_per_second": {"r²SCAN+rVV10": [12.5, "at once", "at once"], "rev-vdW-DF2": ["at once", "at once", "at once"], "optB88-vdW": ["at once", "at once", "at once"], "HSE06-D3(BJ)": ["at once", "at once", "at once"], "ωB97M-V": [10.4, 12.1, "at once"]}}, "log10_chance_that_a_colliding_molecule_reacts_before_it_leaves": {"r²SCAN+rVV10": [-0.1, -1.8, -3.4], "rev-vdW-DF2": [-4.2, -5.7, -6.8], "optB88-vdW": [0.0, -1.1, -2.8], "HSE06-D3(BJ)": [0.0, -1.0, -2.7], "ωB97M-V": [0.0, -0.2, -1.8], "spread": [4.2, 5.5, 5.0]}, "log10_rate_per_site_per_second_if_it_were_the_only_reaction": {"r²SCAN+rVV10": [4.1, 2.4, 0.7], "rev-vdW-DF2": [0.0, -1.6, -2.6], "optB88-vdW": [4.2, 3.1, 1.3], "HSE06-D3(BJ)": [4.2, 3.2, 1.4], "ωB97M-V": [4.2, 3.9, 2.3], "spread": [4.2, 5.5, 4.9]}}, {"equation": "Zr(NMe₂)₄ → Zr(NMe₂)₃* + NMe₂*"}, {"equation": "[C₄H₉S]* + Zr(NMe₂)₄ → NMe₂* + [C₄H₉S]Zr(NMe₂)₃, where the inhibitor's group is in square brackets", "note": "Its energy rises all the way to its products, with no transition state.", "vibrations": "estimated", "log10_rate_per_site_per_second_if_it_were_the_only_reaction": {"r²SCAN+rVV10": [-0.9, -0.1, 0.5], "rev-vdW-DF2": [-0.7, 0.1, 0.7], "optB88-vdW": [-1.2, -0.3, 0.3], "HSE06-D3(BJ)": [-2.5, -1.3, -0.5], "ωB97M-V": [-2.8, -0.9, -0.2], "spread": [2.1, 1.4, 1.2]}}, {"equation": "Zr(NMe₂)₄ → Zr(NMe₂)₄*, between the inhibitors"}]}}, "notes_on_the_results": {"doubts": ["Every OH bridges two Zr, whereas half of those on the like face of HfO₂ are terminal, so the two differ in their sites as well as their cation."]}, "run_times": ["annealing of the layer with the learned potential PET-MAD and D3(BJ), 2 runs (162 to 174 atoms): 371 to 385 s each on 16 vCPUs (Intel Xeon).", "search for the precursor's poses on the layer with the learned potential PET-MAD and D3(BJ), 2 runs (199 to 211 atoms): 1,145 to 1,206 s each on 16 vCPUs (AMD EPYC).", "search for the precursor's reaction in the layer with the learned potential PET-MAD and D3(BJ), 6 runs (199 to 211 atoms): 3,850 to 6,230 s each on 16 vCPUs (AMD EPYC, Intel Xeon).", "r²SCAN+rVV10 relaxation of a molecule in the DFT code, with the learned potential PET-MAD choosing the steps, 3 runs (37 to 42 atoms): 100 to 259 s each on 16 vCPUs (AMD EPYC, Intel Xeon).", "r²SCAN+rVV10 single point of a molecule in the DFT code, with a search for lower electronic states, 3 runs (37 to 42 atoms): 50 to 105 s each on 16 vCPUs (AMD EPYC, Intel Xeon).", "r²SCAN+rVV10 relaxation, with the learned potential PET-MAD choosing the steps, 31 runs (157 to 211 atoms): 29 to 451 s each on 16 vCPUs (AMD EPYC, Intel Xeon).", "anneals by molecular dynamics, and relaxations with a learned potential, and not DFT, 8 runs (199 to 211 atoms): 131 to 221 s each on one shared H100.", "r²SCAN+rVV10 single point, with a search for lower electronic states, 23 runs (157 to 211 atoms): 108 to 484 s each on 16 vCPUs (AMD EPYC, Intel Xeon).", "r²SCAN+rVV10 search for a saddle in the DFT code, with the learned potential PET-MAD choosing the steps, 3 runs (199 to 211 atoms): 214 to 721 s each on 16 vCPUs (AMD EPYC, Intel Xeon).", "r²SCAN+rVV10 relaxation of a molecule in the DFT code, with the learned potential PET-MAD choosing the steps (10 atoms): 20 s on 8 vCPUs (AMD EPYC).", "r²SCAN+rVV10 single point of a molecule in the DFT code, with a search for lower electronic states (10 atoms): 21 s on 8 vCPUs (AMD EPYC).", "r²SCAN+rVV10 held relaxation, with the learned potential PET-MAD choosing the steps, 6 runs (199 to 211 atoms): 81 to 231 s each on 16 vCPUs (AMD EPYC, Intel Xeon).", "rev-vdW-DF2 single point, with a search for lower electronic states, 5 runs (157 to 174 atoms): 67 to 139 s each on 16 vCPUs (AMD EPYC, Intel Xeon).", "optB88-vdW single point, with a search for lower electronic states, 5 runs (157 to 174 atoms): 60 to 101 s each on 16 vCPUs (AMD EPYC).", "HSE06-D3(BJ) single point, with a search for lower electronic states, 2 runs (162 to 174 atoms): 25 to 26 s each on one H200.", "ωB97M-V single point, with a search for lower electronic states, 2 runs (162 to 174 atoms): 54 to 57 s each on one H200.", "rev-vdW-DF2 single point of a molecule in the DFT code, with a search for lower electronic states, 3 runs (37 to 42 atoms): 78 to 101 s each on 16 vCPUs (Intel Xeon).", "optB88-vdW single point of a molecule in the DFT code, with a search for lower electronic states, 3 runs (37 to 42 atoms): 70 to 128 s each on 16 vCPUs (Intel Xeon).", "HSE06-D3(BJ) single point of a molecule in the DFT code, with a search for lower electronic states, 3 runs (37 to 42 atoms): 58 to 116 s each on 16 vCPUs (AMD EPYC, Intel Xeon).", "ωB97M-V single point of a molecule in the DFT code, with a search for lower electronic states, 3 runs (37 to 42 atoms): 201 to 447 s each on 16 vCPUs (AMD EPYC, Intel Xeon).", "rev-vdW-DF2 single point of a molecule in the DFT code, with a search for lower electronic states (10 atoms): 14 s on 8 vCPUs (AMD EPYC).", "optB88-vdW single point of a molecule in the DFT code, with a search for lower electronic states (10 atoms): 15 s on 8 vCPUs (AMD EPYC).", "HSE06-D3(BJ) single point of a molecule in the DFT code, with a search for lower electronic states (10 atoms): 18 s on 8 vCPUs (AMD EPYC).", "ωB97M-V single point of a molecule in the DFT code, with a search for lower electronic states (10 atoms): 42 s on 8 vCPUs (AMD EPYC).", "rev-vdW-DF2 single points on 7 structures in the DFT code, with a search for lower electronic states (211 atoms): 705 s on 16 vCPUs (Intel Xeon).", "optB88-vdW single points on 7 structures in the DFT code, with a search for lower electronic states (211 atoms): 601 s on 16 vCPUs (AMD EPYC).", "HSE06-D3(BJ) single points on 7 structures in the DFT code, with a search for lower electronic states (211 atoms): 5,025 s on 16 vCPUs (AMD EPYC).", "ωB97M-V single points on 7 structures in the DFT code, with a search for lower electronic states (211 atoms): 46,008 s on 16 vCPUs (Intel Xeon).", "r²SCAN+rVV10 force constants by finite differences in the DFT code, 9 runs (37 to 211 atoms): 301 to 3,214 s each on 16 vCPUs (AMD EPYC, Intel Xeon).", "rev-vdW-DF2 single points on 12 structures in the DFT code, with a search for lower electronic states (199 atoms): 810 s on 16 vCPUs (AMD EPYC).", "optB88-vdW single points on 12 structures in the DFT code, with a search for lower electronic states (199 atoms): 2,325 s on 16 vCPUs (Intel Xeon).", "HSE06-D3(BJ) single points on 12 structures in the DFT code, with a search for lower electronic states (199 atoms): 6,019 s on 16 vCPUs (AMD EPYC).", "ωB97M-V single points on 12 structures in the DFT code, with a search for lower electronic states (199 atoms): 64,717 s on 16 vCPUs (Intel Xeon).", "HSE06-D3(BJ) single point, with a search for lower electronic states, 3 runs (157 to 169 atoms): 466 to 1,301 s each on 16 vCPUs (AMD EPYC, Intel Xeon).", "ωB97M-V single point, with a search for lower electronic states, 3 runs (157 to 169 atoms): 1,328 to 2,416 s each on 16 vCPUs (AMD EPYC)."]}